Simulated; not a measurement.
{"formula": "AgCu2AsS4", "space_group": "I-42m", "property": "piezoelectric response", "method": {"name": "r²SCAN, from the Berry phases and stresses of strained cells, the Born charges and the vibrations at Γ, at 0 K", "program": "dft", "known_error": "In our tests of r²SCAN on three crystals like wurtzite, d₃₃ was 2 to 20% from the measured one, and a soft crystal's coefficients, or those whose electrons' and atoms' parts largely cancel, can be much further off."}, "notes": ["The coefficients are the independent ones of one domain, in Voigt's notation, with x along a and y in the plane of a and b. e is for a held strain, and d for a free crystal.", "The remaining notes are on the crystal's structure and ground state.", "r²SCAN puts Cu's and Ag's filled d levels too high, so such a compound's gap is typically 0.6 to 1.1 eV too narrow, and can close."], "caution": "Some of these results are doubtful; see the notes after them.", "values": {"largest_longitudinal_e_C_per_m2": 0.21, "largest_longitudinal_d_pC_per_N": 3.2, "largest_shear_d_pC_per_N": 7.2, "size_of_hydrostatic_d_pC_per_N": 0.0, "largest_longitudinal_g_mV_m_per_N": 25.4, "largest_thickness_coupling_k2_percent": 0.3, "largest_shear_thickness_coupling_k2_percent": 1.3, "largest_clamped_film_e31f_C_per_m2": 0.23, "largest_harvesting_figure_GPa": 0.4, "e_C_per_m2": {"e14": -0.22, "e36": -0.09}, "d_pC_per_N": {"d14": -7.2, "d36": -2.2}, "elastic_constants_GPa": {"C11": 98.0, "C12": 66.7, "C13": 63.4, "C33": 89.2, "C44": 31.1, "C66": 41.1}}, "structure": {"cell": {"a": 5.53, "c": 10.172}, "sites": [["Ag", "2a", 0, 0, 0], ["Cu", "4d", 0, 0.5, 0.25], ["As", "2b", 0, 0, 0.5], ["S", "8i", 0.2265, 0.2265, 0.3661]], "relaxed_in": "r²SCAN", "starting_structure": "a calculated one from the Alexandria database"}, "ground_state": {"method": "r²SCAN", "program": "dft", "energy_above_hull_meV_per_atom": 21, "magnetic_order": "none"}, "notes_on_the_results": {"notes": ["The longitudinal e is largest in size along (x, y, z) = (0.58, 0.58, 0.58), at −0.21 C/m². Of that, +0.59 comes from the electrons with the atoms held, and −0.80 from the atoms' shifts.", "A plate's most nearly longitudinal thickness vibration has a coupling k² of up to 0.3%, with the plate's normal along (x, y, z) = (0.57, 0.57, 0.59). Along it, the static permittivity with the cell held is 14.1, and the stiffness against stretching is 120 GPa. A shear thickness vibration's k² is up to 1.3%, with the normal along the lattice's [110]. Its motion is along (x, y, z) = (0.00, 0.00, 1.00), with an e of 0.22 C/m² in size and a stiffness at zero field of 31.1 GPa. The static permittivity along that normal is 13.5.", "In a film that its substrate holds in the plane, the transverse coefficient e₃₁,f, which is the charge on its faces for a stretch in the plane, is up to 0.23 C/m² in size, with the film's normal along (x, y, z) = (0.56, 0.56, 0.62). With that normal, e₃₁,f is +0.23 C/m² for a stretch along (x, y, z) = (−0.44, −0.44, 0.79), against +0.16 for one across that. Of the +0.23, −0.55 comes from the electrons with the atoms held, and +0.78 from the atoms' shifts. The harvesting figure e₃₁,f²/ε is up to 0.4 GPa, with the normal along (x, y, z) = (0.56, 0.56, 0.62), where the film's relative permittivity is 14.1.", "In size, the largest longitudinal d is 3.2 pC/N, along (x, y, z) = (0.58, 0.58, 0.58). The largest voltage coefficient g of a plate with electrodes on its faces, which is d over the free crystal's permittivity, both along its normal, is 25.4 mV m/N, along (x, y, z) = (0.58, 0.58, 0.56). The largest shear coefficient of any cut is 7.2 pC/N in size, with the field along a, and the shear in the plane normal to the field. The crystal isn't polar, so an equal pressure on all sides gives no polarisation.", "The electrons' and the atoms' parts largely cancel, so e and the figures that follow from it are rough."]}, "run_times": {"this_property": ["r²SCAN DFPT Γ-point phonons, permittivity and Born charges with their ground state (8 atoms, 245 k-points, 245-point k-mesh for the density and further k-points of its own for the field's response): 40 s on 16 vCPUs (AMD EPYC).", "r²SCAN single point with Berry-phase polarisation, 3 runs (8 atoms, 8×8×8 k-mesh): 54 to 78 s each on 4 vCPUs (AMD EPYC), summing to 3.5 min.", "r²SCAN single point with Berry-phase polarisation, 2 runs (8 atoms, 8×8×8 k-mesh): 25 to 26 s each on 16 vCPUs (AMD EPYC).", "Together these used 38 vCPU-minutes."]}}